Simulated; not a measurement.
{"material": "amorphous SiO₂/largely crystalline HfO₂ with an oxide layer of 75% Ba and 25% Ag", "family": "dipole layers between amorphous silica and largely crystalline hafnia", "design": {"dopant": "Ba", "codopant": "Ag", "share": 25}, "added_cations_1e14_per_cm2": {"Ag": 1.81, "Ba": 5.44}, "method": "Learned potentials made this structure. NEP89 quenched the two films, and PET-MAD relaxed them, and then, with every mass set to 25 u, melted the middle of the stack at 5000 K, held it at 3200 K for 4.5 ps, cooled it to 1400 K in 9 ps and then to 100 K, and relaxed it. r²SCAN at 500 eV (PAW, Γ point, dipole correction) then relaxed it for up to 12 steps, towards 0.12 eV/Å. Atoms tagged 0 stayed where the potentials put them, and those tagged 2 moved as one body. The undoped stacks' and crystalline oxides' values were calculated beforehand in the DFT code, with the same PAW files. A threshold shift is the vacuum step of a blank, which is the same stack with a layer of HfO₂, less this stack's.", "check_against_measurements": "This method missed its check: for six elements, differences between mean shifts were 0.32 V off, where 0.25 was allowed and predicting no change gives 0.44. That supports a large change's direction, and not its size. The other quantities are unchecked. No measured shift was compared for Ag. No measured shift was compared for Ba.", "limits": "There is no silicon channel, gate metal or fixed charge, and the layer was put at the interface by hand. The potentials have no explicit long-range electrostatics. PET-MAD's energies favour large dipoles more than r²SCAN's do, so it probably exaggerates differences between layers. The slab's free faces can set its gap. The melt's height is fixed by an assumed volume for each oxide, which the added thickness mostly repeats.", "note": "This is one small glass. Its step scatters from glass to glass by 0.6 to 1.2 V, depending on the layer, so only the mean of many is a prediction. A state's shares are as the DFT code divides it among the atoms, and another division would give other shares.", "zero_of_the_shifts": "The blank only adds HfO₂ to HfO₂, which should shift nothing, yet its vacuum step lies 0.26 ± 0.05 V from that of the stack with no layer, for an unknown cause. So the zero of these shifts is unsure by about that much, and those from the blank were mostly more negative than the measured ones.", "threshold_shift_of_all_cells_V": {"mean": -1.365, "standard_error": 0.095, "cells": 126, "mean_from_the_stack_with_no_layer": -1.102}, "r2SCAN": {"vacuum_step_hafnia_less_silica_eV": -0.786, "slab_gap_eV": 2.647, "highest_filled_state_shares": {"O": 0.44, "Si": 0.03, "Hf": 0.0, "Ba": 0.01, "Ag": 0.52}, "lowest_empty_state_shares": {"O": 0.45, "Si": 0.05, "Hf": 0.03, "Ba": 0.19, "Ag": 0.28}, "threshold_shift_V": -0.837, "largest_force_left_eV_per_angstrom": 0.208, "dopants": {"Ag": {"effective_coordination_number": 2.49, "oxygen_bond_angstrom": 2.138, "share_of_its_oxygens_on_Si": 1.0, "share_of_its_oxygens_on_Hf": 0.0}, "Ba": {"effective_coordination_number": 5.82, "oxygen_bond_angstrom": 2.732, "share_of_its_oxygens_on_Si": 0.48, "share_of_its_oxygens_on_Hf": 0.56}}, "Si_O_Si_bridges": 43, "oxygens_on_one_Si": 10, "O_O_bonds": 0}, "structure_from_the_learned_potentials": {"cell_angstrom": [10.5, 10.5, 29.0], "elements": "O Si O Si O O O Si Si Si Si O O O O O O O Si O O O O O O O O Si Si O O O Si Si Si Si O O O O O Si O Si Si O O Si O O O Si Si Si O O Si O O O O O O O O O O Si Si O O Si O O O O Hf O Hf O Hf O O O O O O O Hf O O O O Hf O Hf Hf Hf Hf Hf O O O O O O O O Hf Hf O O O O O O O O Hf Hf O O Hf O Hf O O Hf O Hf O Hf O O Hf O Hf O Hf Hf O Hf O O Ba Ba O Ag Ba O Ba O O Ag O Ba Ba O O", "tags": "111000110111011110001100110111010010110011110001111000000001000001000001122112111111121221121221221122221211112111222112122222222112112122121122111111111111111", "positions_angstrom": [[9.264, 6.253, 12.258], [7.7, 2.338, 15.107], [6.412, 2.791, 9.432], [8.991, 2.382, 6.194], [5.299, 9.043, 7.093], [9.316, 6.219, 5.108], [8.468, 0.892, 14.94], [9.516, 0.306, 13.768], [4.609, 7.704, 7.676], [1.314, 3.248, 10.482], [9.079, 2.08, 11.106], [5.871, 6.944, 13.766], [9.418, 9.768, 7.456], [0.471, 0.058, 14.371], [7.166, 5.371, 9.668], [2.443, 7.463, 9.588], [3.958, 5.366, 9.604], [3.86, 3.095, 7.981], [1.38, 1.75, 6.553], [6.755, 5.609, 5.1], [2.491, 2.009, 10.5], [4.903, 7.742, 9.281], [10.026, 8.776, 5.107], [5.055, 3.831, 5.842], [5.653, 4.296, 11.543], [8.311, 1.084, 10.044], [8.08, 2.36, 7.548], [3.85, 6.885, 10.188], [10.382, 5.895, 11.199], [0.881, 7.355, 11.422], [10.437, 7.407, 7.306], [8.213, 3.443, 11.182], [5.292, 5.45, 5.774], [2.692, 6.386, 6.125], [2.549, 0.804, 9.336], [8.342, 5.941, 8.734], [4.096, 7.189, 11.746], [9.745, 5.808, 9.65], [0.071, 2.704, 6.466], [8.96, 0.892, 5.49], [1.747, 4.077, 9.199], [4.682, 7.912, 13.166], [10.478, 2.379, 10.367], [1.338, 8.433, 10.233], [9.948, 10.167, 5.957], [8.339, 5.241, 7.293], [8.464, 3.611, 5.275], [7.375, 1.642, 8.821], [10.334, 8.71, 9.665], [5.411, 9.308, 12.773], [9.373, 1.376, 12.513], [4.161, 2.634, 6.459], [5.199, 0.071, 7.608], [8.218, 5.172, 5.674], [0.951, 0.298, 5.955], [2.693, 2.35, 5.788], [10.4, 7.28, 5.675], [2.547, 5.174, 7.218], [3.906, 0.121, 8.586], [1.94, 9.966, 10.151], [8.208, 7.57, 8.575], [5.4, 6.366, 7.141], [3.919, 6.022, 5.091], [6.625, 0.3, 8.316], [1.715, 1.569, 8.116], [6.641, 2.437, 16.351], [4.995, 1.237, 6.482], [9.597, 8.398, 8.305], [3.162, 4.442, 8.546], [3.12, 7.67, 7.019], [1.366, 6.71, 5.273], [6.785, 3.979, 10.523], [2.584, 4.904, 17.828], [1.779, 9.699, 23.905], [1.78, 6.202, 23.909], [2.77, 6.225, 20.043], [6.34, 2.737, 18.295], [1.777, 2.699, 23.905], [6.644, 9.892, 18.59], [8.092, 6.226, 20.054], [3.793, 0.988, 19.707], [2.619, 0.526, 17.867], [5.317, 6.186, 20.275], [5.231, 4.532, 18.2], [5.152, 1.023, 18.246], [4.184, 4.452, 21.896], [9.758, 6.517, 15.562], [9.434, 4.457, 21.894], [2.93, 7.95, 23.481], [2.784, 9.677, 20.041], [0.141, 9.664, 20.288], [9.437, 7.949, 21.896], [0.028, 7.967, 18.28], [2.926, 0.95, 23.478], [6.705, 0.952, 22.092], [1.375, 6.324, 18.56], [0.344, 9.7, 22.376], [5.595, 6.201, 22.38], [3.962, 7.924, 19.75], [9.154, 7.994, 19.779], [9.43, 0.956, 21.893], [1.459, 4.452, 22.091], [9.47, 9.704, 23.844], [9.468, 2.704, 23.845], [5.318, 9.622, 20.134], [9.472, 6.201, 23.851], [7.682, 1.277, 18.776], [7.689, 8.027, 18.324], [1.347, 9.614, 18.595], [9.338, 4.589, 19.809], [6.709, 4.453, 22.09], [0.135, 6.173, 20.24], [10.297, 4.948, 17.984], [5.139, 7.591, 18.153], [4.18, 0.951, 21.895], [7.031, 6.201, 23.908], [4.221, 9.702, 23.853], [7.064, 5.942, 16.611], [8.87, 5.119, 16.469], [8.176, 0.952, 23.477], [2.782, 2.726, 19.62], [4.221, 6.199, 23.849], [8.18, 7.95, 23.48], [1.464, 7.951, 22.089], [2.926, 4.449, 23.479], [7.028, 2.703, 23.906], [6.711, 7.95, 22.091], [5.591, 2.702, 22.379], [7.03, 9.7, 23.906], [9.368, 0.836, 19.775], [10.185, 2.74, 20.101], [5.592, 9.7, 22.38], [10.427, 0.532, 18.138], [8.136, 9.714, 20.077], [0.341, 2.702, 22.376], [8.882, 3.449, 15.426], [8.178, 4.452, 23.479], [1.455, 0.951, 22.089], [3.85, 4.448, 19.703], [0.343, 6.202, 22.38], [5.333, 2.762, 20.202], [6.608, 6.238, 18.636], [4.186, 7.957, 21.898], [4.218, 2.701, 23.848], [1.181, 2.625, 17.401], [7.736, 8.293, 15.365], [2.544, 7.953, 18.056], [6.389, 4.793, 13.531], [4.364, 6.117, 16.061], [3.511, 8.04, 14.288], [7.572, 8.069, 11.479], [6.308, 9.751, 16.674], [7.847, 4.175, 18.507], [6.014, 0.822, 13.051], [0.868, 4.558, 11.467], [4.211, 10.488, 15.836], [0.719, 7.97, 13.986], [8.917, 9.367, 13.27], [6.831, 2.628, 13.779]]}, "structure_after_r2SCAN": {"cell_angstrom": [10.5, 10.5, 29.0], "elements": "O Si O Si O O O Si Si Si Si O O O O O O O Si O O O O O O O O Si Si O O O Si Si Si Si O O O O O Si O Si Si O O Si O O O Si Si Si O O Si O O O O O O O O O O Si Si O O Si O O O O Hf O Hf O Hf O O O O O O O Hf O O O O Hf O Hf Hf Hf Hf Hf O O O O O O O O Hf Hf O O O O O O O O Hf Hf O O Hf O Hf O O Hf O Hf O Hf O O Hf O Hf O Hf Hf O Hf O O Ba Ba O Ag Ba O Ba O O Ag O Ba Ba O O", "tags": "111000110111011110001100110111010010110011110001111000000001000001000001122112111111121221121221221122221211112111222112122222222112112122121122111111111111111", "positions_angstrom": [[9.292, 6.08, 12.23], [6.758, 1.875, 14.98], [6.418, 2.75, 9.532], [8.991, 2.382, 6.194], [5.299, 9.043, 7.093], [9.316, 6.219, 5.108], [7.569, 0.455, 14.779], [8.853, -0.016, 13.793], [4.609, 7.704, 7.676], [1.334, 3.221, 10.506], [9.03, 1.952, 11.209], [5.006, 6.489, 13.979], [9.418, 9.768, 7.456], [-0.289, -0.134, 14.647], [7.209, 5.292, 9.629], [2.291, 7.411, 9.495], [3.937, 5.333, 9.614], [3.86, 3.095, 7.981], [1.38, 1.75, 6.553], [6.755, 5.609, 5.1], [2.542, 2.002, 10.491], [4.791, 7.717, 9.3], [10.026, 8.776, 5.107], [5.055, 3.831, 5.842], [5.88, 4.658, 11.577], [8.418, 1.102, 9.956], [8.08, 2.36, 7.548], [3.675, 6.85, 10.127], [10.427, 5.883, 11.147], [0.822, 7.367, 11.428], [10.437, 7.407, 7.306], [8.225, 3.358, 11.263], [5.292, 5.45, 5.774], [2.692, 6.386, 6.125], [2.554, 0.791, 9.334], [8.342, 5.941, 8.734], [3.781, 7.033, 11.696], [9.768, 5.79, 9.617], [0.071, 2.704, 6.466], [8.96, 0.892, 5.49], [1.728, 4.004, 9.168], [4.041, 7.592, 13.255], [10.556, 2.276, 10.759], [1.293, 8.439, 10.244], [9.948, 10.167, 5.957], [8.339, 5.241, 7.293], [8.464, 3.611, 5.275], [7.391, 1.637, 8.828], [10.342, 8.762, 9.639], [4.972, 8.896, 13.066], [8.969, 1.108, 12.574], [4.161, 2.634, 6.459], [5.199, 0.071, 7.608], [8.218, 5.172, 5.674], [0.951, 0.298, 5.955], [2.693, 2.35, 5.788], [10.4, 7.28, 5.675], [2.547, 5.174, 7.218], [3.906, 0.121, 8.586], [1.977, 9.946, 10.171], [8.208, 7.57, 8.575], [5.4, 6.366, 7.141], [3.919, 6.022, 5.091], [6.625, 0.3, 8.316], [1.715, 1.569, 8.116], [5.599, 1.864, 16.131], [4.995, 1.237, 6.482], [9.597, 8.398, 8.305], [3.162, 4.442, 8.546], [3.12, 7.67, 7.019], [1.366, 6.71, 5.273], [6.857, 3.958, 10.578], [1.42, 4.368, 17.621], [0.558, 9.16, 23.714], [0.56, 5.662, 23.718], [1.592, 5.685, 19.846], [5.182, 2.206, 18.091], [0.557, 2.159, 23.714], [5.438, 9.344, 18.446], [6.941, 5.694, 19.869], [2.591, 0.466, 19.496], [1.451, -0.005, 17.676], [4.128, 5.631, 20.085], [4.072, 4.008, 17.972], [3.973, 0.508, 18.042], [2.964, 3.912, 21.704], [8.734, 6.035, 15.33], [8.213, 3.918, 21.703], [1.709, 7.41, 23.29], [1.578, 9.135, 19.846], [-1.047, 9.126, 20.083], [8.217, 7.41, 21.705], [-1.142, 7.428, 18.062], [1.706, 0.41, 23.287], [5.484, 0.412, 21.901], [0.22, 5.775, 18.368], [-0.877, 9.16, 22.184], [4.374, 5.662, 22.189], [2.768, 7.398, 19.578], [7.998, 7.468, 19.59], [8.21, 0.416, 21.702], [0.238, 3.912, 21.9], [8.25, 9.164, 23.652], [8.248, 2.164, 23.654], [4.103, 9.113, 19.975], [8.251, 5.662, 23.66], [6.489, 0.741, 18.609], [6.541, 7.512, 18.159], [0.178, 9.081, 18.383], [8.181, 4.038, 19.624], [5.488, 3.913, 21.898], [-1.035, 5.644, 20.05], [9.136, 4.426, 17.806], [4.024, 7.127, 18.041], [2.96, 0.411, 21.704], [5.811, 5.661, 23.717], [3.001, 9.163, 23.662], [6.008, 5.463, 16.492], [7.81, 4.697, 16.276], [6.955, 0.412, 23.286], [1.594, 2.194, 19.417], [3.001, 5.659, 23.658], [6.96, 7.411, 23.288], [0.243, 7.411, 21.898], [1.706, 3.909, 23.288], [5.807, 2.164, 23.715], [5.491, 7.41, 21.9], [4.37, 2.163, 22.188], [5.809, 9.16, 23.715], [8.18, 0.301, 19.58], [8.996, 2.187, 19.93], [4.371, 9.16, 22.189], [9.22, -0.034, 17.93], [6.945, 9.182, 19.902], [-0.879, 2.162, 22.185], [7.944, 2.93, 15.407], [6.958, 3.912, 23.288], [0.235, 0.411, 21.898], [2.671, 3.899, 19.481], [-0.877, 5.663, 22.188], [4.143, 2.237, 19.986], [5.468, 5.696, 18.489], [2.966, 7.417, 21.707], [2.997, 2.161, 23.656], [-0.065, 1.99, 16.993], [6.888, 8.044, 15.381], [1.388, 7.404, 17.834], [5.438, 4.349, 13.767], [3.248, 5.782, 15.974], [2.694, 7.783, 14.134], [6.977, 7.141, 11.757], [5.157, 9.244, 16.51], [6.659, 3.609, 18.4], [5.328, 0.416, 12.93], [0.971, 4.591, 11.427], [3.18, 10.19, 15.595], [-0.045, 7.631, 14.026], [8.392, 9.026, 13.235], [6.033, 2.275, 13.588]]}, "run_times": ["melt and quench of 2 cells with the learned potential PET-MAD, 64 runs (159 atoms): 2,078 to 5,082 s each on 4 vCPUs (AMD EPYC, Intel Xeon).", "r²SCAN relaxation, 126 runs (159 atoms): 127 to 819 s each on 16 vCPUs (AMD EPYC, Intel Xeon).", "HSE06 single point, 4 runs (159 atoms): 568 to 1,014 s each on 16 vCPUs (AMD EPYC, Intel Xeon)."]}